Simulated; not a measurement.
{"formula": "NaCuAsO4", "space_group": "P2_1/c", "property": "effective masses", "method": {"name": "r²SCAN without spin–orbit coupling or phonons, as the bare bands' conductivity masses, averaged over each edge's carriers at 300 K", "program": "The DFT code and BoltzTraP2 26.3.1"}, "notes": ["A carrier's mass is the harmonic mean over directions.", "The distance to the next band is the least at one k-point, among the states within 0.1 eV of the edge.", "The moments are held in their order, which a real crystal may have lost at 300 K. Another order, even of nearly the same energy, can halve or double a heavy mass.", "Values are capped at 50 mₑ. A heavier mass is only rough, and the interpolation's noise can make it far too light.", "The remaining notes are on the crystal's structure and ground state.", "r²SCAN can choose the wrong magnetic order, or give one to a crystal that really has none."], "caution": "Some of these results are doubtful; see the notes after them.", "values": {"electron_mass_mₑ": 19, "electron_masses_by_direction_mₑ": {"along b": 15, "at 4° from the normal to the ab plane": 16, "at 4° from a": 41}, "electron_density_of_states_mass_mₑ": 9.9, "effective_density_of_conduction_states_at_300_K_per_cm3": 7.8e+20, "distance_to_the_next_conduction_band_of_its_spin_eV": 0.0, "hole_mass_mₑ": 38, "hole_masses_by_direction_mₑ": {"at 6° from a": 16, "along b": "over 50", "at 6° from the normal to the ab plane": "over 50"}, "hole_density_of_states_mass_mₑ": 20, "effective_density_of_valence_states_at_300_K_per_cm3": 2.3e+21, "distance_to_the_next_valence_band_of_its_spin_eV": 0.0}, "structure": {"cell": {"a": 5.985, "b": 10.779, "c": 10.401, "beta": 91.46}, "sites": [["Na", "4e", 0.1266, 0.1508, 0.3819], ["Na", "4e", 0.3694, 0.6303, 0.1195], ["Cu", "4e", 0.1546, 0.6189, 0.5122], ["Cu", "4e", 0.3713, 0.1008, 0.7804], ["As", "4e", 0.1266, 0.6206, 0.8235], ["As", "4e", 0.3749, 0.1359, 0.0924], ["O", "4e", 0.105, 0.0303, 0.6677], ["O", "4e", 0.1184, 0.7147, 0.9543], ["O", "4e", 0.1312, 0.7024, 0.685], ["O", "4e", 0.147, 0.0425, 0.0893], ["O", "4e", 0.3459, 0.2331, 0.2161], ["O", "4e", 0.3613, 0.5333, 0.8418], ["O", "4e", 0.3814, 0.5545, 0.3768], ["O", "4e", 0.4015, 0.2047, 0.9487]], "relaxed_in": "r²SCAN", "starting_structure": "a measured one from the Crystallography Open Database"}, "ground_state": {"method": "r²SCAN", "program": "dft", "energy_above_hull_meV_per_atom": 0, "magnetic_order": "antiferromagnetic"}, "notes_on_the_results": {"notes": ["Two bands of one spin meet at the conduction bottom, to within 5 meV.", "Holes: 15.5 mₑ at 6° from a, 120 along b and 140 at 6° from the normal to the ab plane, with a harmonic mean of 37.5. Their density-of-states mass, with all bands and valleys, is 20.4 mₑ. At the edge's own wavevector, the next band of its spin lies 0.06 eV lower. Among the states within 0.1 eV of the edge, that vertical distance falls to zero.", "The gap of these bands, 1.31 eV, is well under HSE06's, 3.82, but HSE06 can overstate the gaps of such compounds, so either may be the nearer.", "The magnetic cell is twice as large as the crystal's primitive cell. That folds the bands, so the next band can be the same one, brought from another wavevector.", "The remaining notes are on the crystal's structure and ground state.", "Without a U, the gap in r²SCAN of a compound with moments on an open d shell can be several times too narrow."], "on_the_method": {"known_error": "We have no test on magnets or on bands as narrow as its electrons' and holes', whose masses depend strongly on the functional, and whose real carriers often hop as small polarons."}}, "run_times": {"this_property": ["r²SCAN single point with band energies, 9 runs (112 atoms, 36 k-points, spin-polarised): from 3.2 min (bands at 18 k-points) to 18 min (bands at 108 k-points) on 16 vCPUs, summing to 92 min.", "BoltzTraP2, band interpolation and Boltzmann transport (112 atoms, 56 bands, 82 irreducible k-points): 5 s on 4 vCPUs (AMD EPYC).", "Together these used 25 vCPU-hours."]}}